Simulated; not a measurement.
{"formula": "GdMo2SbO9", "space_group": "C2/c", "property": "Mössbauer parameters", "of": {"nucleus": "121Sb"}, "method": {"name": "r²SCAN", "program": "dft", "known_error": "In our tests its isomer shifts missed 16 measured ones by 0.5 mm/s on average, and its quadrupole couplings missed 83 measured ones of various elements, three of them Sb's, by 10% in the median."}, "notes": ["The parameters are for atoms at rest. Velocities are for the γ ray of 37.13 keV. The coupling is eQVzz, for the ground level's tabulated quadrupole moment Q of −543 mb (Stone, IAEA, INDC(NDS)-0833, 2021).", "The hyperfine field rests on the calculated magnetic order, leaves out its orbital and dipolar parts, and isn't given as a value. At Sb in Pd₂MnSb it was 15% too large (Phys. Rev. C 13, OSTI 7362589).", "The isomer shift is against InSb, from the density at the nucleus by a straight line that is fitted to the measured shifts of 16 sites. In our tests that line put InSb itself at +0.47 mm/s, and not at zero. How well it ranks similar crystals hasn't been tested.", "Spin–orbit coupling is left out, which can move the gradients at and beside Gd and Sb. In our tests it moved some heavy elements' by next to nothing, and Bi's in Bi₂Se₃ by over half.", "The gradients are those of the magnetic state, whose order, uneven filling of the orbitals or slight distortion can give a site a gradient or an asymmetry that the structure's symmetry forbids.", "The remaining notes are on the crystal's structure and ground state.", "In a wide-gap oxide of Ti, V, Nb, Ta, Mo or W, the gap in r²SCAN is typically 0 to 15% below the measured edge of absorption, by our tests.", "r²SCAN can choose the wrong magnetic order, or give one to a crystal that really has none."], "caution": "The crystal's structure or ground state is in some doubt; see the notes after the results.", "values": {"sites": {"Sb": {"isomer_shift_mm_per_s": -3.78, "quadrupole_coupling_mm_per_s": 17.49, "Vzz_1e21_V_per_m2": -39.9, "asymmetry": 0.04, "Vzz_axis": "at 38° to its shortest bond (to O)", "contact_hyperfine_field_T": null}}}, "structure": {"cell": {"a": 12.985, "b": 14.243, "c": 10.792, "beta": 123.8}, "sites": [["Gd", "4e", 0, 0.1252, 0.25], ["Gd", "4e", 0, 0.6725, 0.25], ["Mo", "8f", 0.1537, 0.1063, 0.0272], ["Mo", "8f", 0.2468, 0.1877, 0.6964], ["Sb", "8f", 0.1348, 0.4835, 0.5353], ["O", "8f", 0.0183, 0.4422, 0.6005], ["O", "8f", 0.0798, 0.0156, 0.8999], ["O", "8f", 0.0838, 0.213, 0.9367], ["O", "8f", 0.1197, 0.2625, 0.2757], ["O", "8f", 0.1371, 0.0876, 0.1771], ["O", "8f", 0.1404, 0.1638, 0.5075], ["O", "8f", 0.18, 0.2677, 0.7559], ["O", "8f", 0.1886, 0.4083, 0.9248], ["O", "8f", 0.2105, 0.4221, 0.1998]], "relaxed_in": "r²SCAN", "starting_structure": "a calculated one from the Materials Project"}, "ground_state": {"method": "r²SCAN", "program": "dft", "energy_above_hull_meV_per_atom": 0, "magnetic_order": "ferromagnetic", "kind_of_order_is_decided_in_this_method": false}, "notes_on_the_results": {"notes": ["At Sb the calculation gives a contact hyperfine field of −0.2 T, counted as positive along the crystal's net spin moment.", "By Löwdin's projections, Sb's valence shell holds 1.68 s and 1.83 p electrons, of which the p orbital along the axis of Vzz holds 0.84 electrons, and the two across it 0.49 each on average. These counts move charge from anions to cations, so they compare only between sites with like neighbours, and to about 0.03 electron. In our tests such counts followed large changes of a gradient, but not always those of about 10%. In a few test crystals an s electron was worth about −19 mm/s of shift, and a p electron +1.", "The remaining notes are on the crystal's structure and ground state.", "The magnetic order is undecided, since the lowest states are too close to rank with confidence."]}, "run_times": {"this_property": ["r²SCAN single point with electric field gradients (52 atoms, 48 k-points, spin-polarised): 3.2 min on 16 vCPUs (AMD EPYC).", "r²SCAN single point (52 atoms, 48 k-points, spin-polarised): 3.5 min on 16 vCPUs (AMD EPYC).", "Together these used 1.8 vCPU-hours."]}}